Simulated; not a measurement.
{"formula": "YZn4", "space_group": "Cmcm", "property": "relaxed structure and formation energy", "method": {"name": "r²SCAN", "program": "dft", "known_error": "On alloys and other crystals with few anions or none in our tests, it missed measured formation enthalpies by 0.05 eV per atom and volumes by 1.5% on average. Its competing phases and elements may have used any of our builds. Put on one zero, their energies agreed within 0.13 meV per atom in nine of ten, but about one magnetic run in fifty ended in another state."}, "notes": ["A learned potential took the relaxation's first steps, and DFT finished it. No distortion of lower symmetry was looked for, except any that an order of spins or orbitals brings, so the crystal may be unstable against one.", "The hull is built from a list of measured and predicted phases of these elements, in the same method. Most of those were relaxed by a learned potential and then loosely by DFT, which in a few left the potential's cell as it was.", "In our tests the cohesive energies of 22 transition metals missed by 0.4 eV per atom on average, and a compound carries its elements' errors in proportion.", "The states at the Fermi level are averaged over about 0.1 eV.", "A label such as Zn1 counts that element's sites, in the structure's order.", "The formation energy is relative to hcp Y (ferromagnetic in r²SCAN, unlike the real metal; the moments lower that metal by about 40 meV per Y atom) and hcp Zn."], "values": {"formation_energy_eV_per_atom": -0.36, "energy_above_hull_meV_per_atom": 10, "cohesive_energy_eV_per_atom": 2.36, "band_gap_eV": 0.0, "states_at_fermi_level_per_eV_per_atom": 0.38, "unenhanced_sommerfeld_coefficient_mJ_per_K2_per_mol_of_atoms": 0.89, "density_g_per_cm3": 6.59, "volume_Å3_per_atom": 17.66, "magnetic_order": "none", "dimensions_of_bonding": 3, "is_polar": false, "nearest_neighbours_Å": {"Zn–Zn": 2.4, "Y–Zn": 3.1}, "neighbours": {"Y": "17 Zn at 3.10 to 3.50 Å", "Zn1": "5 Zn (1 at 2.40 and 4 at 2.50 Å) and 4 Y (2 at 3.10 and 2 at 3.13 Å)", "Zn2": "5 Zn (1 at 2.40 and 4 at 2.49 Å) and 5 Y (2 at 3.16, 2 at 3.40 and 1 at 3.50 Å)", "Zn3": "7 Zn at 2.49 to 2.89 Å and 4 Y (2 at 3.27 and 2 at 3.31 Å)"}, "lowest_mixture_of_other_formulas": [{"formula": "Y3Zn11", "space_group": "Immm", "share_of_atoms": 0.7, "formation_energy_eV_per_atom": -0.381, "structure_is_from": "the Materials Project"}, {"formula": "YZn5", "space_group": "P6/mmm", "share_of_atoms": 0.3, "formation_energy_eV_per_atom": -0.345, "structure_is_from": "the Materials Project"}], "energy_above_that_mixture_meV_per_atom": 10}, "structure": {"cell": {"a": 6.04, "b": 10.113, "c": 5.784}, "sites": [["Y", "4c", 0, 0.2358, 0.25], ["Zn", "4c", 0, 0.6532, 0.25], ["Zn", "4c", 0, 0.8902, 0.25], ["Zn", "8e", 0.2819, 0, 0]], "relaxed_in": "r²SCAN", "before_relaxation": {"source": "a calculated one from the Alexandria database", "space_group": "Cmcm", "cell": {"a": 6.116, "b": 10.18, "c": 5.87}, "sites": [["Y", "4c", 0, 0.2339, 0.25], ["Zn", "4c", 0, 0.6551, 0.25], ["Zn", "4c", 0, 0.8925, 0.25], ["Zn", "8e", 0.2839, 0, 0]]}}, "notes_on_the_results": {"notes": ["Another structure of this formula, one built by analogy with a form of LaZn₄, in space group I4/mmm, lies 1 meV per atom above the crystal, which counts as a tie, and has nearly the same volume.", "No lower state came from starting with parallel or opposed spins."]}, "run_times": {"relaxation_and_ground_state": ["The learned potential PET-MAD, first guess at the structure, which DFT may not use (10 atoms): 16 s on 4 vCPUs (AMD EPYC).", "r²SCAN single point, 8 runs (10 atoms): from 9 s (60 k-points, spin-polarised) to 30 s (480 k-points) on 4 vCPUs, summing to 2.4 min.", "r²SCAN single point, 4 runs (20 atoms, spin-polarised, light settings): from 9 s to 49 s (both of those: 90 k-points) on 16 vCPUs, summing to 78 s.", "r²SCAN relaxation (10 atoms, 240 k-points, 6 steps): 16 s on 16 vCPUs (AMD EPYC).", "r²SCAN single point with band energies (10 atoms, 240 k-points, bands at 207 k-points): 14 s on 16 vCPUs (Intel Xeon).", "Together these used 40 vCPU-minutes."]}}